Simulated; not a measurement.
{"formula": "Ta4W3Cr", "space_group": "P4/mmm", "property": "orbital make-up of the electronic states", "method": {"name": "r²SCAN, with Löwdin's projections of the states", "program": "our DFT code", "known_error": "In our tests on 61 crystals, our DFT code and VASP agreed within 0.05 eV on a centre and 1 point on a share nine times in ten, but another choice of orbitals often changes a share by 10 to 60% of itself, and typically moves a centre by 0.1 eV, or by 0.3 for an early metal's d and 0.7 for a metal's p."}, "notes": ["Our DFT code projects the states on free atoms' orbitals, made orthogonal by Löwdin's method, and our own script averages over energy, so counts and shares are approximate.", "A shell's centre is the mean energy of the middle 80% of its filled states, over all its element's atoms, and its marks are the means around their 10% and 90% points. Its count includes its share of the bonds, so a formally empty shell has one too.", "Energies are from the Fermi level, and states are counted down to −17 eV. A shell may have gaps between its marks, so its centre is a mean and needn't be a level. Weight in a distant band can pull a mark far out, and the centre too.", "Densities of states are of both spins, and are converged to about 5%, except beside narrow peaks and in dips. Those at the Fermi level are averaged over about 0.1 eV, so beside a steep edge they take in its tail.", "The rest of the states lies in shells that aren't named, such as most elements' outer s, or in no orbital, as between the atoms. Most metals' empty p shells aren't projected on, so their neighbours' counts and shares take in part of that weight.", "These states are calculated without spin–orbit coupling, which would split Ta 5d and W 5d.", "The remaining notes are on the crystal's structure and ground state.", "r²SCAN puts the magnetic metals Cr, Fe and Co too low in energy beside many of their compounds, so one that has been made can seem unstable, most of all where that element is among its competing phases.", "r²SCAN can give a metal moments that are too large, or that the real one lacks, and can choose the wrong order."], "values": {"filled_shells": {"Ta 5d": {"electrons_per_atom": 4.0, "centre_eV": -2.14, "lower_mark_eV": -4.3, "upper_mark_eV": -0.5}, "W 5d": {"electrons_per_atom": 5.0, "centre_eV": -2.08, "lower_mark_eV": -4.2, "upper_mark_eV": -0.5}, "Cr 3d": {"electrons_per_atom": 5.2, "centre_eV": -1.44, "lower_mark_eV": -3.3, "upper_mark_eV": -0.4}}, "states_at_the_fermi_level_per_eV_per_atom": 0.73, "mean_states_per_eV_per_atom_in_ranges_from_the_fermi_level": {"−1.5 to 0 eV": 1.33, "−0.3 to 0 eV": 0.94, "0 to 0.3 eV": 0.62, "0 to 1.5 eV": 0.42}, "shares_at_the_fermi_level_percent": {"W 5d": 34, "Ta 5d": 32, "Cr 3d": 18, "the rest": 16}, "states_at_the_fermi_level_per_eV_per_atom_of_its_element": {"Ta 5d": 0.46, "W 5d": 0.66, "Cr 3d": 1.06}}, "structure": {"cell": {"a": 3.199, "c": 12.789}, "sites": [["Ta", "2g", 0, 0, 0.1273], ["Ta", "2g", 0, 0, 0.381], ["W", "1c", 0.5, 0.5, 0], ["W", "2h", 0.5, 0.5, 0.2544], ["Cr", "1d", 0.5, 0.5, 0.5]], "relaxed_in": "r²SCAN", "starting_structure": "a calculated one from the Alexandria database"}, "ground_state": {"method": "r²SCAN", "program": "our DFT code", "energy_above_hull_meV_per_atom": 46, "magnetic_order": "ferromagnetic"}, "notes_on_the_results": {"notes": ["Within 1.5 eV of the Fermi level the density of states, per eV and atom and averaged over about 0.1 eV, is highest (1.70) at −0.75 eV. It stays above half of that from −2.33 to −0.08 eV, which reaches beyond those 1.5 eV. Within 1.5 eV of the Fermi level it is lowest (0.30) at +1.30 eV."]}, "run_times": {"this_property": ["Our DFT code, r²SCAN single point with density of states (8 atoms, 363 k-points, 2,646-point k-mesh for the density of states, spin-polarised): 37 s on 16 vCPUs (AMD EPYC)."]}}